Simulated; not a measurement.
{"formula": "PdPtF5", "space_group": "C2/c", "property": "relaxed structure and formation energy", "method": {"name": "r²SCAN", "program": "our DFT code", "known_error": "On oxides and halides in our tests, it missed measured formation enthalpies by 0.07 eV per atom and volumes by 1% on average. Its competing phases and elements may have used one too. Put on one zero, their energies agreed within 0.13 meV per atom in nine of ten, but about one magnetic run in fifty ended in another state."}, "notes": ["The values with spin–orbit coupling rest on a further run, with no atom moved and the spins started along c. All the others leave it out. In our tests on six compounds, our DFT code and VASP differed by 0.01 eV per atom on average in the coupling's effect on the formation energy.", "The hull is built from a list of measured and predicted phases of these elements, in the same method. Most of those were relaxed by a learned potential and then loosely by DFT, which in a few left the potential's cell as it was.", "In our tests the cohesive energies of 22 transition metals missed by 0.4 eV per atom on average, and a compound carries its elements' errors in proportion.", "The states at the Fermi level are averaged over about 0.1 eV.", "A label such as F1 counts that element's sites, in the structure's order.", "The formation energy is relative to fcc Pd (ferromagnetic in r²SCAN, unlike the real metal; the moments lower that metal by about 10 meV per Pd atom), fcc Pt and F₂ molecules.", "Our list of phases has no other structure of this formula, so none was compared.", "A non-collinear magnetic order, of which none was calculated, may be lower.", "Without a U, r²SCAN can turn an insulating oxide or halide with moments into a metal.", "r²SCAN can give a metal moments that are too large, or that the real one lacks, and can choose the wrong order."], "structure": {"cell": {"a": 7.783, "b": 11.347, "c": 5.342, "beta": 109.68}, "sites": [["Pd", "4c", 0.25, 0.25, 0], ["Pt", "4e", 0, 0.0238, 0.25], ["F", "4e", 0, 0.7034, 0.25], ["F", "8f", 0.1803, 0.1486, 0.3019], ["F", "8f", 0.2052, 0.0871, 0.8084]], "relaxed_in": "r²SCAN", "before_relaxation": {"source": "a calculated one from the Alexandria database", "space_group": "C2/c", "cell": {"a": 7.952, "b": 11.359, "c": 5.542, "beta": 111.57}, "sites": [["Pd", "4c", 0.25, 0.25, 0], ["Pt", "4e", 0, 0.0242, 0.25], ["F", "4e", 0, 0.6993, 0.25], ["F", "8f", 0.1795, 0.1502, 0.3021], ["F", "8f", 0.2068, 0.0885, 0.8131]]}}, "values": {"formation_energy_eV_per_atom": -1.351, "energy_above_hull_meV_per_atom": 107, "cohesive_energy_eV_per_atom": 3.38, "band_gap_eV": 0.0, "states_at_fermi_level_per_eV_per_atom": 0.12, "unenhanced_sommerfeld_coefficient_mJ_per_K2_per_mol_of_atoms": 0.29, "density_g_per_cm3": 5.93, "volume_Å3_per_atom": 15.87, "magnetic_order": "antiferromagnetic", "kind_of_order_is_decided_in_this_method": true, "net_moment_μB_per_formula_unit": 0.0, "formation_energy_with_spin_orbit_eV_per_atom": -1.362, "band_gap_with_spin_orbit_eV": 0.0, "states_at_fermi_level_with_spin_orbit_per_eV_per_atom": 0.13, "dimensions_of_bonding": 3, "is_polar": false, "nearest_neighbours_Å": {"Pt–F": 1.95, "Pd–F": 2.02}, "neighbours": {"Pd": "6 F (2 at 2.02, 2 at 2.08 and 2 at 2.19 Å) [PdF₆ octahedron, angles 78 to 102°]", "Pt": "4 F (2 at 1.95 and 2 at 1.97 Å) and 2 Pt at 2.72 Å [PtF₄ square, angles 86 to 101°]", "F1": "2 Pd at 2.02 Å (150° apart)", "F2": "1 Pt at 1.95 Å and 1 Pd at 2.19 Å (Pt–F–Pd 128°)", "F3": "1 Pt at 1.97 Å and 1 Pd at 2.08 Å (Pt–F–Pd 129°)"}, "shortest_distances_of_other_pairs_Å": {"Pd–Pt": 3.67, "Pd–Pd": 3.91}, "lowest_mixture_of_other_formulas": [{"formula": "PdPtF6", "space_group": "R-3", "share_of_atoms": 0.857, "formation_energy_eV_per_atom": -1.524, "structure_is_from": "the Materials Project"}, {"formula": "PdF2", "space_group": "Pa-3", "share_of_atoms": 0.107, "formation_energy_eV_per_atom": -1.412, "structure_is_from": "the Materials Project"}, {"formula": "Pt", "share_of_atoms": 0.036}], "energy_above_that_mixture_meV_per_atom": 107}, "notes_on_the_results": {"notes": ["DFT reaches this structure both by itself and after a learned potential has taken the relaxation's first steps. No distortion of lower symmetry was looked for, except any that an order of spins or orbitals brings, so the crystal may be unstable against one.", "Through its 6 F, Pd shares corners with 2 Pd (Pd–F–Pd 150°) and 4 Pt. Through its 4 F, Pt shares corners with 4 Pd.", "The PdF₂ in the mixture lies 2 meV per atom below its usual form, which is in space group P4_2/mnm (COD 2310524).", "Its electrons could fill whole bands, but these overlap the next by at least 0.98 eV."]}, "run_times": {"relaxation_and_ground_state": ["The learned potential PET-MAD, first guess at the structure, which DFT may not use (14 atoms): 19 s on 4 vCPUs (AMD EPYC).", "Our DFT code, r²SCAN single point, 3 runs (14 atoms): from 15 s (135 k-points, light settings) to 18 s (45 k-points, spin-polarised) on 4 vCPUs (AMD EPYC), summing to 50 s.", "Our DFT code, r²SCAN single point, 18 runs (spin-polarised): from 7 s (14 atoms, 135 k-points, light settings) to 2.7 min (28 atoms, 288 k-points) on 16 vCPUs (AMD EPYC), summing to 8.1 min.", "Our DFT code, r²SCAN relaxation, 3 runs (spin-polarised): from 9 s (14 atoms, 60 k-points, 7 steps) to 52 s (28 atoms, 45 k-points, 6 steps) on 16 vCPUs (AMD EPYC), summing to 1.7 min.", "Our DFT code, r²SCAN single point (28 atoms, 72 k-points, spin-polarised, light settings): 47 s on 16 vCPUs (AMD EPYC).", "Our DFT code, r²SCAN single point with band energies (28 atoms, 288 k-points, bands at 192 k-points, spin-polarised): 2.4 min on 16 vCPUs (AMD EPYC).", "Our DFT code, r²SCAN single point with density of states (28 atoms, 48 k-points, 384-point k-mesh for the density of states, spin-polarised): 63 s on 16 vCPUs (AMD EPYC).", "Our DFT code, r²SCAN+SOC single point with density of states (28 atoms, 48 k-points, 384-point k-mesh for the density of states): 21 min on 16 vCPUs (AMD EPYC).", "Together these used 9.3 vCPU-hours."]}}